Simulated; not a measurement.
{"property": "formation energy and charge levels of a defect in a 2D semiconductor or insulator", "host": "monolayer MoSe₂ (2H)", "formula": "MoSe2", "defect": "the atoms of NH₂ on a site of Se", "symbol": "NH₂_Se", "series": ["Groups on a site of Se, in monolayer MoSe₂, with what is put in changing", "Monolayers with NH₂ on the site of an anion, with the host changing"], "method": "Plane-wave PAW DFT in our DFT code, on a free-standing monolayer that repeats only in its plane, with no symmetry and no vibrations. r²SCAN+rVV10 made 87 rough relaxations in a cell of 48 sites at one k-point, from different sites, remade bonds, random moves and net spins, and from the lowest neutral shapes among 120 relaxations in the learned potential PET-MAD and in another. r²SCAN+rVV10 relaxed the lowest few at each charge in the main cell of 108 sites at Γ, and HSE06, which has no dispersion here, relaxed the lowest few of those, and each charge's shape at the next. r²SCAN+rVV10 also tried HSE06's lowest. rev-vdW-DF2 relaxed only r²SCAN+rVV10's lowest, or failing that HSE06's. Each of these three functionals has its own lattice, which is held. Forces were brought under 0.025 eV/Å. The charges from −2 to +2 were tried. The screened hybrid is a single point on HSE06's structure. It is r²SCAN with a share of exact exchange that follows the sheet's calculated screening, from 6% at short range to 100% at long range. Spin–orbit coupling is only in the values that name it, which are single points with any moment along the normal. Each listed charge's lowest state in the main cell was tested by our DFT code's search for lower electronic states. A charged cell is corrected to a lone defect by our own form of the dielectric-slab correction (after Komsa and others, Phys. Rev. X 4, 031044), with r²SCAN+rVV10's static polarisabilities and the far atoms' potentials.", "lab_check_and_known_error": "This kind missed its lab check for levels, sites and ionisation energies, and passed it for the type of doping. The levels were measured by tunnelling in Mo and W dichalcogenides on substrates, while these sheets are free, and are themselves uncertain by 0.1 to 0.35 eV. With spin–orbit shifts added, HSE06's one-electron levels missed 21 measured depths by 0.30 eV on average (14% of the gap, against a mark of 10%), mostly by being shallower, and ordered 87% of clearly different pairs rightly. Its charge transition levels missed 12 by 0.29 eV (15%), the screened hybrid's by 0.27 (14%), and both ordered only 55% rightly. HSE06 had the measured type of doping in 24 of 26 cases, and the site, shape or spin in 10 of 14, some of them measured on thicker crystals, and two hosts' ionisation energies missed by 3% on average. Before doubtful measurements were set aside those were 25 of 29, 10 of 15 and, for three hosts, 6%. No formation energy was checked against a measurement. In r²SCAN+rVV10, and mostly in Mo and W dichalcogenides, a cell about twice as large moved formation energies and levels by 0.02 eV on average (under 1% of the mean energy or gap), though a shallow carrier's can move by 0.2. In that functional VASP repeated 49 formation energies to 0.02 eV on average (0.7% of their mean size), and 99 levels to under 0.01 eV (0.3% of the gap). In 59 cases from across this kind, a search with three times the starts found an HSE06 state that was over 0.1 eV lower (4% of a typical gap) at 10 of 195 charges, by up to 0.85 eV, though at none in a Mo or W dichalcogenide.", "definitions": "A defect counts as named while its guests stay near their sites and no other atom leaves its own by most of a bond. Other defects of the same atoms, such as swaps, weren't searched in full. Charge transition levels are thermodynamic, between the lowest shapes and spins found at each charge, and include the weakly screened energy of charging a sheet in vacuum. Of the band gaps, only the screened hybrid's and G₀W₀'s have that energy too, so a level just beyond another method's edge (a negative depth) can be inside a free sheet's gap. The screened hybrid's depths can be a few tenths of an eV too large, as its gap is mostly wider than G₀W₀'s and lacks spin–orbit coupling. A substrate or a dielectric would narrow the gap, and make donors and acceptors shallower. A carrier spreads over the cell if its mean weight on the outer half of the atoms is over 60% of that on all. A charge that is only such a carrier isn't counted, and a method that doesn't hold a charge has no value for its levels. A defect that is positive at mid-gap acts as a donor, and one that is negative as an acceptor, while a neutral one may still be a deep trap. There two charges are given where a level lies within 0.1 eV, and a neutral defect's spread carrier counts as given up. The screening length is 2π times the in-plane polarisability. One-electron levels are Kohn–Sham eigenvalues above that method's valence band, aligned by the far atoms with no charge correction. They're among the ten bands on either side of the last filled one, less those that spread over the cell. Without spin or spin–orbit coupling each holds two electrons. HSE06's solid reservoirs have r²SCAN+rVV10's cells, which are scaled to its own minimum unless they hold layers, chains or molecules. In a limit that is rich in one of the host's elements, the monolayer sets the other's, and no further compound is considered. A method in which the monolayer is unstable against its elements has no such limits. Heights count from the bent sheet, and nearest atoms are in Å from the defect's middle, with z along the normal. Moments are Hirshfeld's. A small v is a vacancy.", "notes": ["At the charge +2, r²SCAN+rVV10 didn't hold a further hole at the defect.", "At the charge -2, r²SCAN+rVV10 didn't hold a further electron at the defect.", "In HSE06 the charge -1 is stable over less than 0.15 eV, which is within the method's error."], "host_values": {"lattice_constants_Å": {"HSE06": [3.281], "r²SCAN+rVV10": [3.304], "rev-vdW-DF2": [3.304]}, "bonds_in_HSE06_Å": {"Mo–Se": [2.51]}, "band_gap_eV": {"HSE06": 1.98, "screened hybrid": 2.44, "r²SCAN+rVV10": 1.57, "rev-vdW-DF2": 1.49, "r²SCAN+rVV10 with spin–orbit coupling": 1.46, "G₀W₀ from r²SCAN, on HSE06's structure": 2.18}, "valence_band_from_the_vacuum_eV": {"HSE06": -5.72, "screened hybrid": -5.99, "r²SCAN+rVV10": -5.58, "rev-vdW-DF2": -5.53, "r²SCAN+rVV10 with spin–orbit coupling": -5.48}, "static_screening_length_in_r²SCAN+rVV10_Å": 49.5, "carriers_trapped_by_the_perfect_sheet": {"about": "In the same cells and methods, the sheet with no defect was searched for a pair of holes or of electrons that traps itself, from joined atoms and broken bonds, and in HSE06 for a single carrier, from a few distortions. A positive depth means that they are lower trapped than in the band, and a negative one that the state is metastable. No barrier to trapping was calculated, and none of this was checked against a measurement.", "states": [{"carriers": "an electron", "structure_in_HSE06": "No bond is made or broken. The largest moment is 0.53 μB, on Mo.", "transition": "(0/-1)", "below_the_conduction_band_eV": {"HSE06": -0.29, "screened hybrid": -0.07}}]}, "formation_energy_eV_per_formula_unit": {"HSE06": -2.31, "r²SCAN+rVV10": -2.05, "rev-vdW-DF2": -1.85}}, "formation_energy_when_neutral_eV": {"from N₂ gas, H₂ gas and solid Se (P3_121)": {"HSE06": 1.34, "r²SCAN+rVV10": 1.11, "rev-vdW-DF2": 1.26}, "on the two limits": "They are lower bounds, since a guest's own compounds with the host's elements may form first, which can raise them by several eV.", "Mo-rich, with N from N₂ gas and H from H₂ gas": {"HSE06": 0.18, "r²SCAN+rVV10": 0.08, "rev-vdW-DF2": 0.33}, "Se-rich, with N from N₂ gas and H from H₂ gas": {"HSE06": 1.34, "r²SCAN+rVV10": 1.11, "rev-vdW-DF2": 1.26}}, "charge_with_the_Fermi_level_at_mid_gap": {"HSE06": "+1 or 0", "screened hybrid": "+1 or 0", "r²SCAN+rVV10": "+1 or 0", "rev-vdW-DF2": "+1"}, "charges_stable_within_the_gap": {"HSE06": [1, 0, -1], "screened hybrid": [1, 0, -1]}, "charge_transition_levels": [{"transition": "(+1/0)", "caution": "Some of these results are doubtful; see the notes after them.", "from_the_vacuum_eV": {"HSE06": -4.77, "screened hybrid": -4.7, "r²SCAN+rVV10": -4.71, "rev-vdW-DF2": -4.56, "r²SCAN+rVV10 with spin–orbit coupling": -4.71}, "above_the_valence_band_eV": {"HSE06": 0.95, "screened hybrid": 1.29, "r²SCAN+rVV10": 0.87, "rev-vdW-DF2": 0.98, "r²SCAN+rVV10 with spin–orbit coupling": 0.77}, "below_the_conduction_band_eV": {"HSE06": 1.02, "screened hybrid": 1.15, "r²SCAN+rVV10": 0.7, "rev-vdW-DF2": 0.52, "r²SCAN+rVV10 with spin–orbit coupling": 0.69}, "notes_on_the_results": {"caution": ["In HSE06 at the charge +1 the group has parted, so this level includes breaking its bond."]}}, {"transition": "(0/-1)", "from_the_vacuum_eV": {"HSE06": -3.77, "screened hybrid": -3.78, "r²SCAN+rVV10": -3.86, "rev-vdW-DF2": -4.07, "r²SCAN+rVV10 with spin–orbit coupling": -3.86}, "above_the_valence_band_eV": {"HSE06": 1.96, "screened hybrid": 2.2, "r²SCAN+rVV10": 1.72, "rev-vdW-DF2": 1.47, "r²SCAN+rVV10 with spin–orbit coupling": 1.62}, "below_the_conduction_band_eV": {"HSE06": 0.02, "screened hybrid": 0.23, "r²SCAN+rVV10": -0.15, "rev-vdW-DF2": 0.03, "r²SCAN+rVV10 with spin–orbit coupling": -0.16}}], "agreement_of_the_methods": "HSE06, r²SCAN+rVV10 and rev-vdW-DF2 agree on the sign of the formation energy from the elements, and span 0.23 eV, or 17% of the largest. HSE06, screened hybrid, r²SCAN+rVV10 and rev-vdW-DF2 agree on its charge at mid-gap, though a level lies close to there. From the vacuum, the 4 functionals' (+1/0) levels span 0.21 eV, or 11% of HSE06's gap. From the vacuum, the 4 functionals' (0/-1) levels span 0.30 eV, or 15% of HSE06's gap.", "states": [{"charge": 1, "method": "HSE06", "net_spin_μB": 0, "structure": "One N lies 0.64 Å inwards from a site of Se, with 1 H at 1.01 Å and 3 Mo at 2.07 and 2.11 (×2) Å. One H lies 0.15 Å from the sheet's middle plane, in a hollow, with 3 Mo at 1.88 Å. One H lies 0.37 Å outwards from a site of Se, with 1 N at 1.01 Å.", "Bader_charges_e": ["N -1.27", "H -0.33", "H +0.41"], "one_electron_levels_in_the_gap_eV": {"HSE06": [], "r²SCAN+rVV10 with spin–orbit coupling": ["1.32 (×2): empty"]}, "charge_correction_eV": 0.73, "nearest_atoms": ["N 0.00 -0.66 0.94", "H 0.00 1.30 -0.21", "H 0.00 -0.65 1.95", "Mo 0.00 3.17 -0.06", "Mo -1.57 0.28 -0.11", "Mo 1.57 0.28 -0.11", "Mo 0.00 -2.45 -0.12", "Se -1.68 2.24 -1.73", "Se 1.68 2.24 -1.73", "Se 0.00 -0.65 -1.88", "Se -1.63 2.17 1.60", "Se 1.63 2.17 1.60", "Se 3.20 -0.62 1.59", "Se -3.20 -0.62 1.59", "Se -1.60 -3.40 1.59", "Se 1.60 -3.40 1.59", "Mo -3.28 3.16 -0.03", "Mo 3.28 3.16 -0.03", "Mo -3.26 -2.50 -0.06", "Mo 3.26 -2.50 -0.06"], "next_states_found": [{"higher_by_eV": {"HSE06": 0.34}, "net_spin_μB": 0, "structure": "One N lies 0.41 Å inwards and 0.17 Å sideways from a site of Se, with 2 H at 1.02 and 1.05 Å and 3 Mo at 2.16 (×2) and 2.39 Å. One H lies 0.06 Å outwards and 0.78 Å sideways from a site of Se, with 1 N at 1.05 Å and 1 Mo at 2.05 Å. One H lies 0.46 Å outwards and 0.70 Å sideways from a site of Se, with 1 N at 1.02 Å."}]}, {"charge": 0, "method": "HSE06", "net_spin_μB": 1, "structure": "One N lies 0.25 Å inwards and 0.36 Å sideways from a site of Se, with 2 H at 1.02 Å and 2 Mo at 2.17 Å. From it, that site's other neighbours are 1 Mo at 2.84 Å. One H lies 0.11 Å outwards and 0.59 Å sideways from a site of Se, with 1 N at 1.02 Å. One H lies 0.59 Å outwards and 0.92 Å sideways from a site of Se, with 1 N at 1.02 Å.", "largest_moments_μB": ["Mo 0.88"], "Bader_charges_e": ["N -1.24", "H +0.37", "H +0.38"], "one_electron_levels_in_the_gap_eV": {"HSE06": ["0.22: up, filled, 62% on Mo, 29% on Se, 7% on H", "1.96: down, empty, 68% on Mo, 26% on Se"], "r²SCAN+rVV10 with spin–orbit coupling": ["0.36: filled", "1.42: empty"]}, "nearest_atoms": ["N 0.12 -0.07 1.38", "H -0.71 0.41 1.73", "H 0.60 -0.35 2.23", "Mo -0.17 -1.73 0.02", "Mo 1.42 1.01 0.03", "Mo -1.93 1.12 -0.20", "Se 1.46 -2.73 1.66", "Se 3.10 0.11 1.66", "Se -3.45 0.15 1.58", "Se -1.85 2.92 1.58", "Se -0.21 0.13 -1.68", "Se 1.40 2.92 1.65", "Se -1.82 -2.67 1.65", "Mo 3.09 -1.78 0.00"], "next_states_found": [{"higher_by_eV": {"HSE06": 0.21}, "net_spin_μB": 1, "structure": "One N lies 0.63 Å inwards and 0.12 Å sideways from a site of Se, with 1 H at 1.01 Å and 3 Mo at 2.06 and 2.10 (×2) Å. One H lies 0.14 Å from the sheet's middle plane, bridging two atoms, with 3 Mo at 1.83 (×2) and 2.18 Å. One H lies 0.38 Å outwards and 0.11 Å sideways from a site of Se, with 1 N at 1.01 Å."}]}, {"charge": -1, "method": "HSE06", "net_spin_μB": 0, "structure": "One N lies 0.16 Å inwards and 0.47 Å sideways from a site of Se, with 2 H at 1.02 Å and 2 Mo at 2.17 Å. From it, that site's other neighbours are 1 Mo at 3.00 Å. One H lies 0.15 Å outwards and 0.50 Å sideways from a site of Se, with 1 N at 1.01 Å. One H lies 0.67 Å outwards and 1.04 Å sideways from a site of Se, with 1 N at 1.02 Å.", "Bader_charges_e": ["N -1.23", "H +0.39", "H +0.35"], "one_electron_levels_in_the_gap_eV": {"HSE06": ["1.08: filled, 67% on Mo, 24% on Se, 7% on H"], "r²SCAN+rVV10 with spin–orbit coupling": ["1.06 (×2): filled"]}, "charge_correction_eV": 0.7, "nearest_atoms": ["N -0.11 -0.06 1.47", "H 0.72 0.42 1.77", "H -0.61 -0.35 2.31", "Mo 0.24 -1.66 0.05", "Mo -1.32 1.03 0.05", "Mo 2.02 1.16 -0.25", "Se -3.02 0.15 1.67", "Se -1.38 -2.69 1.67", "Se 1.95 2.94 1.55", "Se 3.52 0.21 1.55", "Se 0.29 0.17 -1.68", "Se 1.93 -2.59 1.65", "Se -1.28 2.97 1.65", "Mo -3.01 -1.74 0.01"]}], "lowest_neutral_shapes_of_the_search": [{"method": "r²SCAN+rVV10, roughly, in the small cell", "above_the_lowest_eV": 0.0, "net_spin_μB": 1, "structure": "One N lies 0.25 Å inwards and 0.37 Å sideways from a site of Se, with 2 H at 1.02 Å and 2 Mo at 2.18 Å. From it, that site's other neighbours are 1 Mo at 2.86 Å. One H lies 0.11 Å outwards and 0.59 Å sideways from a site of Se, with 1 N at 1.02 Å. One H lies 0.59 Å outwards and 0.94 Å sideways from a site of Se, with 1 N at 1.02 Å."}, {"method": "r²SCAN+rVV10, roughly, in the small cell", "above_the_lowest_eV": 0.14, "net_spin_μB": 1, "structure": "One N lies 0.63 Å inwards and 0.11 Å sideways from a site of Se, with 1 H at 1.02 Å and 3 Mo at 2.08 and 2.11 (×2) Å. One H lies 0.11 Å from the sheet's middle plane, in a hollow, with 3 Mo at 1.85 (×2) and 2.12 Å. One H lies 0.38 Å outwards and 0.11 Å sideways from a site of Se, with 1 N at 1.02 Å."}, {"method": "r²SCAN+rVV10, roughly, in the small cell", "above_the_lowest_eV": 0.52, "net_spin_μB": 1, "structure": "One N lies 0.65 Å inwards from a site of Se, with 1 H at 1.02 Å and 3 Mo at 2.09 Å. One H lies 0.37 Å outwards from a site of Se, with 1 N at 1.02 Å. One H lies 1.11 Å beyond the sheet's outer plane of atoms, leaning from its nearest atom, with 1 Se at 1.53 Å."}, {"method": "r²SCAN+rVV10, roughly, in the small cell", "above_the_lowest_eV": 0.75, "net_spin_μB": 1, "structure": "One N lies 0.67 Å inwards and 0.21 Å sideways from a site of Se, with 1 H at 1.01 Å and 3 Mo at 2.07 (×2) and 2.11 Å. One H lies 0.34 Å outwards and 0.30 Å sideways from a site of Se, with 1 N at 1.01 Å. One H lies 0.12 Å beyond the sheet's outer plane of atoms, in line with a site of Mo along the normal, with 1 Mo at 1.66 Å."}], "run_times": ["r²SCAN+rVV10 single point in our DFT code (48 atoms): 16 s on 4 vCPUs (AMD EPYC).", "r²SCAN+rVV10 rough relaxations of the search, up to eight in turn, in our DFT code, 17 runs (50 atoms): 216 to 2,822 s each on 4 vCPUs (AMD EPYC, Intel Xeon).", "relaxations with a learned potential, and not DFT (50 atoms): 16 s on one shared H100.", "relaxations with the learned potential PET-MAD, and not DFT (50 atoms): 119 s on 16 vCPUs (Intel Xeon).", "r²SCAN+rVV10 single point in our DFT code, 5 runs (108 to 110 atoms): 47 to 584 s each on 16 vCPUs (AMD EPYC, Intel Xeon).", "r²SCAN+rVV10 relaxation in our DFT code, 13 runs (110 atoms): 92 to 1,970 s each on 16 vCPUs (AMD EPYC, Intel Xeon).", "HSE06 single point in our DFT code (108 atoms): 20 s on one H200.", "HSE06 relaxation in our DFT code, 8 runs (110 atoms): 15 to 33 s each on one H100.", "HSE06 search for a lower electronic state in our DFT code, 3 runs (110 atoms): 64 to 115 s each on one H100.", "r²SCAN+rVV10 search for a lower electronic state in our DFT code, 3 runs (110 atoms): 432 to 1,471 s each on 16 vCPUs (Intel Xeon).", "screened hybrid single point in our DFT code (108 atoms): 43 s on one H200.", "screened hybrid single point with a search for a lower electronic state in our DFT code, 3 runs (110 atoms): 59 to 136 s each on one H100.", "rev-vdW-DF2 single point in our DFT code (108 atoms): 37 s on 16 vCPUs (AMD EPYC).", "rev-vdW-DF2 relaxation with a search for a lower electronic state in our DFT code, 3 runs (110 atoms): 100 to 890 s each on 16 vCPUs (Intel Xeon).", "r²SCAN+rVV10 spin–orbit single point in our DFT code (108 atoms): 20 s on one H200.", "r²SCAN+rVV10 spin–orbit single point with a search for a lower electronic state in our DFT code, 3 runs (110 atoms): 28 to 52 s each on one H100."]}